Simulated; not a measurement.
{"formula": "C6H4B2Cl6N2Se", "space_group": "C2/c", "property": "effective masses", "method": {"name": "r²SCAN+rVV10 without spin–orbit coupling or phonons, as the bare bands' conductivity masses, averaged over each edge's carriers at 300 K", "program": "The DFT code and BoltzTraP2 26.3.1"}, "notes": ["A carrier's mass is the harmonic mean over directions.", "The distance to the next band is the least at one k-point, among the states within 0.1 eV of the edge.", "A density-of-states mass gives the effective density of states at 300 K, and can lie under the conductivity mass where a band isn't parabolic."], "caution": "Some of these results are doubtful; see the notes after them.", "values": {"electron_mass_mₑ": 19, "electron_masses_by_direction_mₑ": {"along c": 13, "along b": 19, "normal to the bc plane": 37}, "electron_density_of_states_mass_mₑ": 12, "effective_density_of_conduction_states_at_300_K_per_cm3": 9.8e+20, "conduction_bottom_at": "Γ", "distance_to_the_next_conduction_band_eV": 0.0, "hole_mass_mₑ": 7.4, "hole_masses_by_direction_mₑ": {"at 4° from c": 3.2, "at 4° from the normal to the bc plane": 19, "along b": 23}, "hole_density_of_states_mass_mₑ": 7.2, "effective_density_of_valence_states_at_300_K_per_cm3": 4.9e+20, "valence_top_at": "Γ", "distance_to_the_next_valence_band_eV": 0.08}, "structure": {"cell": {"a": 14.785, "b": 11.491, "c": 9.764, "beta": 127.17}, "sites": [["C", "8f", 0.0392, 0.0078, 0.2305], ["C", "8f", 0.0399, 0.1988, 0.7308], ["C", "8f", 0.0791, 0.0932, 0.7105], ["H", "8f", 0.0681, 0.0905, 0.2163], ["H", "8f", 0.1387, 0.0932, 0.6809], ["B", "8f", 0.1545, 0.3445, 0.6815], ["N", "8f", 0.0696, 0.306, 0.7181], ["Se", "4e", 0, 0.5791, 0.25], ["Cl", "8f", 0.1031, 0.2958, 0.4673], ["Cl", "8f", 0.1548, 0.493, 0.194], ["Cl", "8f", 0.2033, 0.2123, 0.1496]], "relaxed_in": "r²SCAN+rVV10", "starting_structure": "a measured one from the Crystallography Open Database"}, "ground_state": {"method": "r²SCAN+rVV10", "program": "dft", "energy_above_hull_meV_per_atom": 192, "magnetic_order": "none"}, "notes_on_the_results": {"notes": ["A check of the slopes at some points suggests that the interpolation makes the holes about 9% too heavy.", "The remaining notes are on the crystal's structure and ground state.", "In our tests on crystals of molecules, so narrow a gap in r²SCAN+rVV10 was typically 25 to 40% narrower than HSE06's, which may itself be too narrow."], "on_the_method": {"known_error": "We have no test on crystals of molecules or on bands as narrow as its electrons' and holes', whose masses depend strongly on the functional, and whose real carriers often hop as small polarons."}}, "run_times": {"this_property": ["r²SCAN+rVV10 single point with band energies, 7 runs (42 atoms, 16 k-points): from 7 s (bands at 12 k-points) to 99 s (bands at 320 k-points) on 16 vCPUs, summing to 5.1 min.", "BoltzTraP2, band interpolation and Boltzmann transport (42 atoms, 8 bands, 362 irreducible k-points): 15 s on 4 vCPUs (AMD EPYC).", "Together these used 83 vCPU-minutes."]}}